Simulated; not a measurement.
{"formula": "Yb(OH)3", "space_group": "R-3", "property": "band gap", "method": {"name": "HSE06, without phonons or spin–orbit coupling", "program": "dft", "known_error": "We have no test on such magnets, and in our tests on 44 magnetic insulators of 3d metals HSE06 missed the measured gap by 0.7 eV on average."}, "notes": ["Spin–orbit coupling, which is left out, splits a partly filled f shell, and may change this gap markedly.", "Coordinates of k are in the reciprocal axes of the conventional cell.", "The remaining notes are on the crystal's structure and ground state.", "r²SCAN binds trivalent Yb too weakly, by about 0.6 eV for each Yb atom beyond its usual error, and divalent YbCl₂ by 0.4, in our tests against measurement. It also puts Yb's filled 4f levels too high, which narrows the gap of a compound of divalent Yb or closes it.", "r²SCAN can choose the wrong magnetic order, or give one to a crystal that really has none."], "caution": "The crystal's structure or ground state is in some doubt; see the notes after the results.", "values": {"band_gap_eV": 5.22, "gap_type": "direct", "valence_top_at": "zone-boundary point k = (0, 1, 0.5)", "conduction_bottom_at": "zone-boundary point k = (0, 1, 0.5)", "least_direct_gap_eV": 5.22, "band_gap_with_spin_orbit_eV": null}, "structure": {"cell": {"a": 11.577, "c": 7.13}, "sites": [["Yb", "3a", 0, 0, 0], ["Yb", "9e", 0.5, 0, 0], ["O", "18f", 0.0035, 0.1669, 0.1658], ["O", "18f", 0.0505, 0.2666, 0.6026], ["H", "18f", 0.0364, 0.7939, 0.9155], ["H", "18f", 0.092, 0.2274, 0.6814]], "relaxed_in": "r²SCAN", "starting_structure": "a guess, made by putting other elements into another crystal's structure, and relaxing or resizing it with learned potentials"}, "ground_state": {"method": "r²SCAN", "program": "dft", "energy_above_hull_meV_per_atom": 0, "band_gap_eV": 0.85, "band_gap_with_spin_orbit_eV": 0.64, "magnetic_order": "ferromagnetic", "kind_of_order_is_decided_in_this_method": false}, "notes_on_the_results": {"notes": ["Both edges belong to the minority spin.", "The conduction bands are as low at the zone-boundary point k = (0.5, 0, 0.5), to within 0.01 eV.", "HSE06 with spin–orbit coupling isn't set up here for magnets. The change that the coupling makes in r²SCAN would leave a gap of 5.01 eV, but what it does to this partly filled shell there needn't hold in HSE06.", "The remaining notes are on the crystal's structure and ground state.", "Learned potentials relaxed some other structures of this formula and put them higher, and DFT didn't calculate them, so one may still be lower.", "The magnetic order is undecided, since the lowest states are too close to rank with confidence.", "The gap depends on the order: in r²SCAN and on the same k-points, another state, with opposed spins and no net moment, has a gap that is 0.06 eV wider."]}, "run_times": {"this_property": ["HSE06 single point with band energies (28 atoms, 3×3×3 k-mesh, bands at 3 k-points, spin-polarised): 10 min on 16 vCPUs (Intel Xeon)."]}}